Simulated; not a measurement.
{"formula": "TlU(PO4)2", "space_group": "P-3m1", "property": "orbital make-up of the electronic states", "method": {"name": "r²SCAN+U (U = 1 eV on uranium), with Löwdin's projections of the states", "program": "dft", "known_error": "We haven't tested it with a U on an f shell, and without a U another choice of orbitals often changes a share by 10 to 60% of itself, and typically moves a centre by 0.1 eV, or by 0.3 for an early metal's d and 0.7 for a metal's p."}, "notes": ["The DFT code projects the states on free atoms' orbitals, made orthogonal by Löwdin's method, and our own script averages over energy, so counts and shares are approximate.", "A shell's centre is the mean energy of the middle 80% of its filled states, over all its element's atoms, and its marks are the means around their 10% and 90% points. Its count includes its share of the bonds, so a formally empty shell has one too.", "What a shell has below the lowest energy that is counted, as in the 2s bands of N, O and F, is left out, so its count can be short.", "Energies are from the valence-band top, and states are counted down to −12 eV, or −17 for Tl 6s. A shell may have gaps between its marks, so its centre is a mean and needn't be a level. Weight in a distant band can pull a mark far out, and the centre too.", "The U lowers the filled states of the shell that it acts on and raises the empty ones, so these figures depend on its size.", "In reality the 5f states of U are much changed by spin–orbit coupling and by correlation, which are left out, so their figures are only a rough guide.", "The shares of the highest filled and the lowest empty state are means over any states that are degenerate with them. Those within 0.3 eV can differ, since a flatter band nearby can outweigh that state.", "The rest of the states lies in shells that aren't named, such as most elements' outer s, or in no orbital, as between the atoms. Most metals' empty p shells aren't projected on, so their neighbours' counts and shares take in part of that weight.", "The d shell of U is wide enough to take in part of the neighbours' states, so its weight in the filled states can be too high.", "These states are calculated without spin–orbit coupling, which would split Tl 6p.", "The remaining notes are on the crystal's structure and ground state.", "The ground state's moments on uranium are the spins alone, without the orbital moments that spin–orbit coupling brings. The real moments on uranium, and their order, may be quite different, or they may vanish.", "In our tests on UO₂, CeO₂ and CeF₃, the gap in r²SCAN+U was about 1 to 3 eV too narrow (against the measured gaps in Chen and Kaltsoyannis, J. Phys. Chem. C 126, 11426, 2022; Lukens et al., Chemical Science, 2023; and Itoh et al., Journal of Luminescence, 2009).", "With spin–orbit coupling a gap in r²SCAN+U is usually too narrow, so it needn't be nearer the real one than the gap without.", "r²SCAN+U can choose the wrong magnetic order, or give one to a crystal that really has none."], "caution": "The crystal's structure or ground state is in some doubt; see the notes after the results.", "values": {"filled_shells": {"Tl 6s": {"electrons_per_atom": 1.9, "centre_eV": -2.1, "lower_mark_eV": -3.7, "upper_mark_eV": -0.4}, "Tl 6p": {"electrons_per_atom": 0.3, "centre_eV": -2.38, "lower_mark_eV": -4.2, "upper_mark_eV": -0.5}, "U 6d": {"electrons_per_atom": 1.6, "centre_eV": -4.46, "lower_mark_eV": -8.1, "upper_mark_eV": -1.9}, "U 5f": {"electrons_per_atom": 2.5, "centre_eV": -1.56, "lower_mark_eV": -5.1, "upper_mark_eV": 0.0}, "P 3p": {"electrons_per_atom": 1.0, "centre_eV": -4.85, "lower_mark_eV": -6.9, "upper_mark_eV": -1.9}, "O 2p": {"electrons_per_atom": 4.8, "centre_eV": -2.71, "lower_mark_eV": -6.1, "upper_mark_eV": -0.4}}, "shares_within_0.3_eV_of_the_valence_band_top_percent": {"O 2p": 67, "U 5f": 24, "Tl 6s": 5, "P 3p": 1, "the rest": 2}, "shares_within_0.3_eV_of_the_conduction_band_bottom_percent": {"U 5f": 88, "O 2p": 8, "P 3p": 1, "the rest": 4}, "shares_of_the_highest_filled_state_percent": {"U 5f": 95, "O 2p": 3, "Tl 6s": 2, "the rest": 1}, "shares_of_the_lowest_empty_state_percent": {"U 5f": 86, "O 2p": 5, "the rest": 9}, "other_spins_edge_below_the_valence_band_top_eV": 0.17, "other_spins_edge_above_the_conduction_band_bottom_eV": 0.24, "top_and_bottom_have_opposite_spins": false}, "structure": {"cell": {"a": 5.453, "c": 8.173}, "sites": [["Tl", "1a", 0, 0, 0], ["U", "1b", 0, 0, 0.5], ["P", "2d", "1/3", "2/3", 0.2678], ["O", "2d", "1/3", "2/3", 0.0871], ["O", "6i", 0.1815, 0.8185, 0.3437]], "relaxed_in": "r²SCAN+U (U = 1 eV on uranium)", "starting_structure": "a guess, made by putting other elements into another crystal's structure, and relaxing or resizing it with learned potentials"}, "ground_state": {"method": "r²SCAN+U", "program": "dft", "energy_above_hull_meV_per_atom": 15, "magnetic_order": "ferromagnetic", "kind_of_order_is_decided_in_this_method": false}, "notes_on_the_results": {"notes": ["The remaining notes are on the crystal's structure and ground state.", "The magnetic order is undecided, since the lowest states are too close to rank with confidence.", "The gap depends on the order: in r²SCAN+U and on the same k-points, another state, with opposed spins and no net moment, has a gap that is 0.07 eV wider.", "The electrons with a U may settle in several states, and this is the lowest that a search found in this cell."]}, "run_times": {"this_property": ["r²SCAN+U single point with density of states (12 atoms, 108 k-points, 1,008-point k-mesh for the density of states, spin-polarised): 14 s on 16 vCPUs (AMD EPYC)."]}}